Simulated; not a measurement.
{"formula": "Ca3MgO4", "space_group": "Cmmm", "property": "point defect", "of": {"defect": "Li on Mg's site"}, "method": {"name": "HSE06 supercell at one k-point, with the atoms held where r²SCAN left them after a search in PBEsol, and corrected for its size", "program": "VASP 6.6.1, with our DFT code for the band gap and the permittivities, and pydefect 0.10.1 for the correction", "known_error": "Only two deep acceptors' levels were checked, which were 0.06 and 0.13 eV deeper than measured; it binds localised holes less deeply than our study in r²SCAN, by up to 2 eV in the widest gaps."}, "notes": ["Charges from +3 to −1 were calculated, in a supercell of 72 atoms whose images lie 9.9 Å apart. There, at one mean-value k-point, away from Γ, VASP relaxed 14 defect structures with PBEsol, and then, with r²SCAN, the best at each charge that the defect held. A relaxation stops, often at its first step in the second functional, once it is predicted to gain under 4 meV more in the first or 8 meV in the second, and that gain is counted. One that runs out of steps may have up to 50 meV left. The size correction (after Kumagai and Oba) uses a static permittivity of 16.3 to 19.0 by axis.", "This Li has no valence electron left to give once the defect's charge is −1, so at +1 the further holes are on the host's atoms. Only the nearest neighbours are listed, so longer bonds may be left out.", "The remaining notes are on the crystal's structure and ground state.", "The gap in r²SCAN is typically 20 to 30% too narrow, by our tests."], "caution": "Some of these results are doubtful; see the notes after them.", "structure": {"cell": {"a": 6.602, "b": 9.329, "c": 3.302}, "sites": [["Ca", "2a", 0, 0, 0], ["Ca", "4f", 0.25, 0.25, 0.5], ["Mg", "2b", 0.5, 0, 0], ["O", "4h", 0.2641, 0, 0.5], ["O", "4i", 0, 0.2577, 0]], "relaxed_in": "r²SCAN", "starting_structure": "a calculated one from the Alexandria database"}, "values": {"host_band_gap_eV": 5.61, "stable_charges": null, "transition_levels": [{"charges": "+1/-1", "above_valence_band_eV": null, "below_conduction_band_eV": null}]}, "ground_state": {"method": "r²SCAN", "program": "our DFT code", "energy_above_hull_meV_per_atom": 85, "magnetic_order": "none"}, "notes_on_the_results": {"notes": ["VASP then ran HSE06 on three of the defect's structures and on the perfect cell, with the atoms held. Those are the states that were stable in r²SCAN or might become so, and the hybrid hasn't tested any other charge. The valence-band top is the perfect cell's highest level, moved by r²SCAN's step from its k-point to the true top, and the gap of 5.6 eV is HSE06's by our DFT code.", "As the Fermi level rises through the gap, the defect's charge seems to go from +1 to −1. (+1/−1) isn't settled: at a charge of 0, the study in r²SCAN, with self-interaction taken out, traps its hole, and the hybrid binds it less than that study does, and by under 0.6 eV if at all, on a structure from that study. Whatever that state's energy, the charges +1 and −1 cross 0.36 eV above the valence-band top and 5.25 eV below the conduction-band bottom, so the acceptor level is at least that deep. The charge of +1 may not be stable at all, since the state at a charge of 0 may lie lower.", "Counting from the valence-band top, the study from r²SCAN's energies, in the same gap, has (0/−1) at 0.80 eV. That study's energy at a charge of 0 isn't plain r²SCAN's, whose self-interaction tends to spread a carrier. The trapped hole's energy is taken from its orbital, as calculated in the same structure without that carrier.", "At a charge of −1, it has 6 O at 2.35 to 2.45 Å, where Mg had 6 O at 2.27 Å. At a charge of +1, it has 6 O at 2.09 to 2.51 Å, where Mg had 6 O at 2.27 Å, and lies 0.3 Å off the site, and 2 O atoms have moved 0.8 Å off their sites, and two O have formed a bond of 1.54 Å.", "With self-interaction taken out, the study in r²SCAN traps a hole 0.80 eV from the valence-band top, at a charge of 0. Methods can differ by half an eV or more on such a carrier, even on one structure.", "These further numbers aren't settled. A state at a charge of 0 isn't counted, since a carrier is bound less than in r²SCAN with its self-interaction taken out. If it is counted, then by HSE06's own states, at +1, 0 and −1, the metastable (0/−1) lies 0.31 eV above the valence-band top.", "No starting structure put a second hole into the first one's distortion, so a state with two may lie lower than any here, which would deepen its level or add one.", "HSE06 often makes so wide a gap too narrow, by a few tenths of an eV or, in the widest, by over 2 eV, so levels may lie further from one edge or both than is given, and one just inside the true gap may be missed."]}, "run_times": {"this_property": ["Our DFT code, r²SCAN single point (8 atoms, 96 k-points): 4 s on 4 vCPUs (AMD EPYC).", "Our DFT code, HSE06 single point with band energies (8 atoms, 54 k-points, bands at 1 k-point): 13 s on 16 vCPUs (AMD EPYC).", "Our DFT code, r²SCAN single point with band energies (8 atoms, 225 k-points, bands at 4 k-points): 6 s on 4 vCPUs (AMD EPYC).", "Our DFT code, r²SCAN DFPT Γ-point phonons, permittivity and Born charges with their ground state (8 atoms, 96 k-points, further k-points of its own for the field's response): 14 s on 16 vCPUs (AMD EPYC).", "pydefect, finite-size charge corrections, 22 runs: 2 to 4 s each on 4 vCPUs (AMD EPYC), summing to 56 s.", "Its runs, timed or not, include those on the perfect crystal, and the semilocal search for the defect's structures."]}}